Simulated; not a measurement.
{"formula": "LiReO2F4", "space_group": "P-42_1m", "property": "lattice thermal conductivity", "of": {"temperature_K": 300}, "method": {"name": "harmonic phonons by finite displacements in r²SCAN+rVV10", "program": "Our DFT code for the forces and phonopy 4.13 for the interpolation, with our own scripts for the force constants and sums", "known_error": "In our tests of r²SCAN, 11 of 136 crystals with a measured structure had an imaginary mode, and in 7 crystals whose lowest mode was at 20i to 73i cm⁻¹, VASP's lay within 9 cm⁻¹ of it."}, "notes": ["The values leave out spin–orbit coupling.", "The remaining notes are on the crystal's structure and ground state.", "The gap of a halide in r²SCAN+rVV10 is typically 25 to 35% too narrow, by our tests.", "With spin–orbit coupling a gap in r²SCAN+rVV10 is usually too narrow, so it needn't be nearer the real one than the gap without."], "caution": "Some of these results are doubtful; see the notes after them.", "values": {"conductivity_W_per_m_K": null}, "structure": {"cell": {"a": 4.644, "c": 8.763}, "sites": [["Li", "2c", 0, 0.5, 0.0801], ["Re", "2c", 0, 0.5, 0.7219], ["O", "4e", 0.2, 0.7, 0.6023], ["F", "4e", 0.1885, 0.6885, 0.9047], ["F", "4e", 0.2195, 0.7195, 0.2402]], "relaxed_in": "r²SCAN+rVV10", "starting_structure": "a measured one from the Crystallography Open Database"}, "ground_state": {"method": "r²SCAN+rVV10", "program": "our DFT code", "energy_above_hull_meV_per_atom": 0, "magnetic_order": "none"}, "notes_on_the_results": {"notes": ["No conductivity was calculated, since the Boltzmann equation needs every phonon to be real.", "There are imaginary modes at 1 of the 6 wavevectors that were calculated. The lowest calculated mode is 29i cm⁻¹ at Γ. It has 69% of its kinetic energy on F and 31% on O, and moves the atoms mostly perpendicular to c. F moves furthest. So the crystal would distort at 0 K, unless zero-point motion prevents it. Heat can make such a structure stable, which harmonic phonons can't show."]}, "run_times": {"this_property": ["Our DFT code, r²SCAN+rVV10 single point, 19 runs (16 atoms, 64 k-points): 12 to 20 s each on 4 vCPUs (AMD EPYC), summing to 4.9 min.", "Our DFT code, r²SCAN+rVV10 single point, 49 runs (32 atoms, 32 k-points): 8 to 17 s each on 16 vCPUs (AMD EPYC), summing to 9.1 min.", "Our DFT code, r²SCAN DFPT permittivity and Born charges with their ground state (16 atoms, 75 k-points, further k-points of its own for the field's response): 13 s on 16 vCPUs (AMD EPYC).", "phonopy, phonon spectrum and thermal properties from given force constants (16 atoms): 3 s on 4 vCPUs (AMD EPYC).", "phonopy, phonon density of states from given force constants (16 atoms): 2 s on 4 vCPUs (AMD EPYC).", "Together these used 2.8 vCPU-hours."]}}